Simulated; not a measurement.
{"formula": "Li2CaNbF8", "space_group": "I-4", "property": "electric field gradients and quadrupole couplings", "method": {"name": "r²SCAN", "program": "dft", "known_error": "In our tests on 74 crystals, none a known magnet or with a U, 83 quadrupole couplings lay typically 10% from the measured ones, but small ones can be far off, and in four salts with nearly degenerate d orbitals Fe's Mössbauer splittings were mostly 1.6 to 3 times too large."}, "notes": ["The gradients are for atoms at rest. Vzz is the tensor's principal value of largest size. A coupling is the size of eQVzz/h, for the isotope's tabulated quadrupole moment Q (Stone, IAEA, INDC(NDS)-0833, 2021). A site's number counts its element's sites in the structure's order.", "The gradients are those of the magnetic state, whose order, uneven filling of the orbitals or slight distortion can give a site a gradient or an asymmetry that the structure's symmetry forbids. Where it makes a site's atoms differ, the largest is given. An NQR line leaves out the hyperfine field of that order, which would split it.", "The remaining notes are on the crystal's structure and ground state.", "r²SCAN can choose the wrong magnetic order, or give one to a crystal that really has none."], "caution": "The crystal's structure or ground state is in some doubt; see the notes after the results.", "values": {"sites": {"Li1": {"Vzz_1e21_V_per_m2": 0.045, "asymmetry": 0.0, "isotope": "7Li", "quadrupole_coupling_size_MHz": 0.043, "highest_NQR_line_MHz": 0.022}, "Li2": {"Vzz_1e21_V_per_m2": 0.198, "asymmetry": 0.0, "isotope": "7Li", "quadrupole_coupling_size_MHz": 0.192, "highest_NQR_line_MHz": 0.096}, "Ca": {"Vzz_1e21_V_per_m2": -1.58, "asymmetry": 0.0, "isotope": "43Ca", "quadrupole_coupling_size_MHz": 1.56, "highest_NQR_line_MHz": 0.335}, "Nb": {"Vzz_1e21_V_per_m2": 13.6, "asymmetry": 0.0, "Vzz_axis": "along c", "isotope": "93Nb", "quadrupole_coupling_size_MHz": 105, "highest_NQR_line_MHz": 17.6}, "F1": {"Vzz_1e21_V_per_m2": 7.9, "asymmetry": 0.26}, "F2": {"Vzz_1e21_V_per_m2": 8.12, "asymmetry": 0.39}}}, "structure": {"cell": {"a": 5.092, "c": 10.363}, "sites": [["Li", "2a", 0, 0, 0], ["Li", "2c", 0, 0.5, 0.25], ["Ca", "2b", 0, 0, 0.5], ["Nb", "2d", 0, 0.5, 0.75], ["F", "8g", 0.1415, 0.2923, 0.9093], ["F", "8g", 0.1846, 0.7826, 0.3234]], "relaxed_in": "r²SCAN", "starting_structure": "a calculated one from the Open Quantum Materials Database"}, "ground_state": {"method": "r²SCAN", "program": "dft", "energy_above_hull_meV_per_atom": 0, "magnetic_order": "ferromagnetic", "kind_of_order_is_decided_in_this_method": false}, "notes_on_the_results": {"notes": ["By Löwdin's projections, Nb's d orbitals hold 2.86 electrons, and dxy + dx²−y² − (dxz + dyz)/2 − dz² is +0.69, with z along the axis of Vzz. These counts move charge from anions to cations, so they compare only between sites with like neighbours, and to about 0.03 electron. A positive imbalance makes Vzz more positive, but uneven p orbitals, which aren't counted, often outweigh it.", "The remaining notes are on the crystal's structure and ground state.", "The magnetic order is undecided, since the lowest states are too close to rank with confidence.", "The gap depends on the order: in r²SCAN and on the same k-points, another state, with opposed spins and no net moment, has a gap that is 0.09 eV wider.", "Without a U, the gap in r²SCAN of a compound with moments on an open d shell can be several times too narrow."]}, "run_times": {"this_property": ["r²SCAN single point with electric field gradients (12 atoms, 288 k-points, spin-polarised): 87 s on 4 vCPUs (Intel Xeon).", "r²SCAN single point (12 atoms, 288 k-points, spin-polarised): 1.7 min on 4 vCPUs (Intel Xeon).", "Together these used 12 vCPU-minutes."]}}